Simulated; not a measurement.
{"material": "amorphous Be₀.₇Y₀.₃O₁.₁₅ on GaN", "family": "amorphous insulators on GaN and silicon carbide", "design": {"channel": "GaN", "host": "Be", "guest": "Y", "share": 0.3, "nitrogen": 0}, "what": "one cell of amorphous Be₀.₇Y₀.₃O₁.₁₅", "formula": "Be42Y18O69", "method": "Quenched from the melt with the learned potential PET-MAD, which also gave the vibrations, and relaxed with its cell in r²SCAN (our DFT code). The gap with vibrations is from one snapshot, so its difference from the gap at rest is noisy. A gap is at Γ. It passes over one filled level for every 20 anions, and up to as many empty ones that are spread over fewer than ten atoms. The optical permittivity is from r²SCAN in VASP.", "check_against_measurements": {"summary": "Barriers for holes were compared with 18 photoemission values from three groups, mostly of simple oxides on GaN. A change of insulator within one group's values was 0.63 eV off, against 1.03 eV for predicting no change, but among the metal oxides alone it was hardly better than predicting no change. Barriers for electrons failed the same check (1.6 eV off, no better than no change), and oxynitrides, the interface's own dipole and the other properties are unchecked.", "properties": {"barrier for holes": {"bar": "missed, with an error in a change of 0.63 eV, where 0.5 was allowed and predicting no change gives 1.03", "least_change_taken_as_resolved": "0.65 eV"}}, "failed": {"barrier for electrons": "an error in a change of 1.63 eV, against a bar of 0.50 and 1.60 for predicting no change"}}, "known_limit": "Against 12 measured cases on GaN and SiC, ten of this method's conduction edges were within about 0.8 eV, as often high as low. MgO's was about 3 eV too low, and that of an oxide of Al and Ti 1.5 eV too high. So a change in the barrier for electrons between insulators was no better than predicting none.", "caveats": ["By our own rule, a cell is partly crystallised if its cations' strongest Bragg peak is over half a perfect crystal's. Glassy ones have 0.15 to 0.4 of it, and some lie between.", "The hybrid's gaps of these glasses can miss those of real films by about 2 eV either way. Silica's is 9.9 eV against a measured 8.9 (Afanas'ev and Stesmans, 2000), and MgO's barriers on GaN are 2.3 eV for holes and 0.1 for electrons, against a measured 1.2 and 2.8 (Supardan and colleagues, 2019)."], "quench_ps": 14.7, "partly_crystallised": false, "density_g_cm3": 3.712, "optical_permittivity_zz": 3.143, "gap_ev": {"r2scan": 4.736, "hse06": 5.811, "dielectric_dependent_pbe0": 7.193, "dielectric_dependent_pbe0_with_vibrations": 6.846}, "cations": {"Be": {"anions_around": 3.69, "median_bond_angstrom": 1.619}, "Y": {"anions_around": 6.944, "median_bond_angstrom": 2.325}}, "largest_force_left_ev_angstrom": 0.036, "structure_from_learned_potential": {"lattice_angstrom": [[11.148, 0.0, 0.0], [0.0, 11.148, 0.0], [0.0, 0.0, 11.148]], "sites_fractional": [["O", 0.7714, 0.1156, 0.1955], ["Y", 0.9635, 0.5875, 0.0894], ["O", 0.894, 0.2468, 0.0446], ["Be", 0.669, 0.1238, 0.0778], ["O", 0.1669, 0.9758, 0.7617], ["O", 0.0076, 0.7726, 0.1324], ["O", 0.7489, 0.0352, 0.9931], ["O", 0.5462, 0.0866, 0.1304], ["Be", 0.166, 0.0368, 0.3954], ["Be", 0.7329, 0.69, 0.9549], ["O", 0.3531, 0.2278, 0.2482], ["O", 0.6189, 0.0697, 0.4637], ["O", 0.9208, 0.5523, 0.3242], ["O", 0.6903, 0.6137, 0.2784], ["Y", 0.6124, 0.2688, 0.8143], ["O", 0.9739, 0.629, 0.5426], ["Be", 0.0199, 0.6347, 0.3954], ["O", 0.0279, 0.3962, 0.8963], ["Be", 0.0222, 0.543, 0.6365], ["Be", 0.2264, 0.6548, 0.6715], ["Be", 0.7044, 0.1396, 0.5666], ["Be", 0.3889, 0.3494, 0.5463], ["Y", 0.9876, 0.0515, 0.6659], ["Be", 0.201, 0.8453, 0.7299], ["Be", 0.52, 0.031, 0.7527], ["Be", 0.2889, 0.1739, 0.1437], ["O", 0.5184, 0.8544, 0.1432], ["Be", 0.8158, 0.6188, 0.5469], ["Y", 0.6095, 0.9846, 0.28], ["Be", 0.77, 0.3274, 0.0063], ["O", 0.6767, 0.8741, 0.6004], ["O", 0.0697, 0.0204, 0.288], ["O", 0.3975, 0.6373, 0.9816], ["O", 0.9483, 0.4296, 0.6549], ["Be", 0.3326, 0.2484, 0.381], ["O", 0.7992, 0.4407, 0.096], ["O", 0.6732, 0.2808, 0.5412], ["O", 0.6388, 0.0936, 0.6909], ["O", 0.3416, 0.4509, 0.088], ["Be", 0.3696, 0.6612, 0.8489], ["Y", 0.912, 0.9452, 0.4069], ["O", 0.8446, 0.1126, 0.5344], ["O", 0.1584, 0.7841, 0.6029], ["O", 0.783, 0.6759, 0.674], ["Be", 0.898, 0.3464, 0.1492], ["Be", 0.7991, 0.8018, 0.6048], ["Be", 0.6322, 0.4234, 0.5707], ["Be", 0.2633, 0.617, 0.2983], ["O", 0.6402, 0.4395, 0.7149], ["Be", 0.4594, 0.5838, 0.6261], ["O", 0.7984, 0.3266, 0.8636], ["O", 0.3872, 0.6216, 0.3615], ["O", 0.7746, 0.6711, 0.081], ["O", 0.9751, 0.0287, 0.0751], ["Y", 0.1237, 0.3368, 0.7314], ["O", 0.7571, 0.4961, 0.4948], ["Y", 0.4945, 0.6739, 0.2006], ["O", 0.5685, 0.8076, 0.3795], ["O", 0.8626, 0.3156, 0.296], ["Y", 0.4371, 0.9739, 0.0184], ["Be", 0.0723, 0.5534, 0.8741], ["O", 0.1505, 0.5769, 0.3639], ["Be", 0.9781, 0.4182, 0.3023], ["Be", 0.2803, 0.5931, 0.055], ["Be", 0.5946, 0.9903, 0.5828], ["O", 0.5007, 0.4104, 0.9041], ["O", 0.3016, 0.4017, 0.4274], ["Y", 0.847, 0.8633, 0.0858], ["O", 0.2226, 0.1645, 0.4295], ["Be", 0.7053, 0.5476, 0.137], ["O", 0.2572, 0.901, 0.3895], ["O", 0.0401, 0.787, 0.4051], ["O", 0.2455, 0.9483, 0.0543], ["O", 0.4564, 0.9648, 0.6261], ["O", 0.1298, 0.5553, 0.7246], ["O", 0.4663, 0.6029, 0.7662], ["O", 0.948, 0.6178, 0.8939], ["O", 0.4333, 0.1373, 0.8027], ["Be", 0.7493, 0.2339, 0.2701], ["O", 0.0264, 0.4103, 0.169], ["O", 0.4859, 0.461, 0.5457], ["O", 0.0936, 0.9917, 0.5085], ["Be", 0.8592, 0.1128, 0.0728], ["Be", 0.0159, 0.7636, 0.5592], ["Y", 0.1715, 0.3656, 0.0391], ["O", 0.2792, 0.742, 0.7801], ["Be", 0.351, 0.2044, 0.8934], ["O", 0.2194, 0.2387, 0.875], ["O", 0.4389, 0.2279, 0.4808], ["O", 0.2728, 0.6784, 0.1765], ["O", 0.9887, 0.1661, 0.8277], ["Y", 0.5023, 0.3062, 0.1447], ["Be", 0.782, 0.5484, 0.3626], ["Be", 0.1745, 0.4474, 0.4017], ["O", 0.6182, 0.2571, 0.3065], ["Be", 0.1193, 0.2467, 0.4694], ["O", 0.6519, 0.2521, 0.0208], ["Be", 0.6344, 0.7698, 0.5028], ["Be", 0.9319, 0.2781, 0.9], ["Be", 0.6884, 0.9442, 0.9093], ["O", 0.1559, 0.5642, 0.9906], ["O", 0.7476, 0.8203, 0.9074], ["O", 0.6637, 0.6017, 0.8797], ["Be", 0.0576, 0.0895, 0.1718], ["Be", 0.7178, 0.7471, 0.3295], ["Y", 0.168, 0.8469, 0.1997], ["O", 0.5579, 0.9375, 0.8566], ["Be", 0.458, 0.5017, 0.0082], ["O", 0.3241, 0.6122, 0.5765], ["O", 0.9223, 0.8643, 0.6004], ["Y", 0.8228, 0.5091, 0.7927], ["Y", 0.3919, 0.7859, 0.491], ["O", 0.3015, 0.3074, 0.6481], ["Be", 0.1466, 0.8633, 0.4758], ["Y", 0.3227, 0.119, 0.6152], ["O", 0.0577, 0.2199, 0.5875], ["O", 0.5655, 0.5121, 0.1122], ["Y", 0.1285, 0.0686, 0.9376], ["Be", 0.3765, 0.5233, 0.4646], ["O", 0.0649, 0.3622, 0.4086], ["O", 0.1511, 0.1755, 0.1195], ["Be", 0.5775, 0.2183, 0.4387], ["Be", 0.5615, 0.5089, 0.8195], ["Y", 0.6099, 0.7528, 0.7557], ["O", 0.7764, 0.8685, 0.2716], ["O", 0.7724, 0.731, 0.4615], ["O", 0.5424, 0.6931, 0.5771], ["Y", 0.8735, 0.3171, 0.5082], ["O", 0.3679, 0.1802, 0.0278]]}, "structure_after_r2scan": {"lattice_angstrom": [[11.073, -0.026, 0.026], [-0.026, 11.001, -0.181], [0.026, -0.181, 11.324]], "sites_fractional": [["O", 0.7746, 0.1105, 0.1849], ["Y", 0.9578, 0.59, 0.0963], ["O", 0.8968, 0.2502, 0.0409], ["Be", 0.6722, 0.1236, 0.0708], ["O", 0.1754, 0.9856, 0.7544], ["O", 0.0006, 0.7769, 0.1437], ["O", 0.7557, 0.0425, 0.9809], ["O", 0.5503, 0.0826, 0.1209], ["Be", 0.165, 0.0357, 0.3929], ["Be", 0.7319, 0.69, 0.9571], ["O", 0.3568, 0.2173, 0.2471], ["O", 0.6219, 0.0649, 0.4648], ["O", 0.9197, 0.5509, 0.329], ["O", 0.6897, 0.6125, 0.2808], ["Y", 0.6123, 0.2678, 0.8162], ["O", 0.9765, 0.6272, 0.5446], ["Be", 0.0212, 0.6321, 0.3983], ["O", 0.028, 0.401, 0.8962], ["Be", 0.0227, 0.5436, 0.6382], ["Be", 0.2268, 0.6553, 0.6732], ["Be", 0.7061, 0.1399, 0.5647], ["Be", 0.3927, 0.346, 0.545], ["Y", 0.9895, 0.0555, 0.6649], ["Be", 0.2071, 0.8518, 0.7257], ["Be", 0.518, 0.0322, 0.7507], ["Be", 0.288, 0.171, 0.141], ["O", 0.5084, 0.855, 0.1511], ["Be", 0.8181, 0.6185, 0.5473], ["Y", 0.6037, 0.9907, 0.2784], ["Be", 0.7704, 0.3304, 0.0066], ["O", 0.677, 0.875, 0.6043], ["O", 0.0688, 0.0197, 0.2857], ["O", 0.3924, 0.6373, 0.9788], ["O", 0.9483, 0.4287, 0.6546], ["Be", 0.3355, 0.2417, 0.3792], ["O", 0.7979, 0.4424, 0.1009], ["O", 0.6749, 0.2802, 0.5354], ["O", 0.6373, 0.0972, 0.6873], ["O", 0.3396, 0.4511, 0.088], ["Be", 0.3673, 0.6626, 0.8485], ["Y", 0.9105, 0.9408, 0.4101], ["O", 0.8478, 0.1136, 0.533], ["O", 0.1638, 0.7881, 0.6006], ["O", 0.7849, 0.677, 0.6736], ["Be", 0.8975, 0.347, 0.1497], ["Be", 0.8, 0.8037, 0.606], ["Be", 0.6321, 0.4219, 0.5702], ["Be", 0.2639, 0.6152, 0.2995], ["O", 0.6391, 0.4359, 0.7137], ["Be", 0.4586, 0.5826, 0.6258], ["O", 0.7986, 0.3298, 0.8663], ["O", 0.3868, 0.6177, 0.3645], ["O", 0.7661, 0.6746, 0.0842], ["O", 0.9786, 0.0279, 0.0698], ["Y", 0.1295, 0.3426, 0.7336], ["O", 0.7559, 0.4962, 0.4944], ["Y", 0.4947, 0.6735, 0.2093], ["O", 0.5691, 0.8068, 0.3837], ["O", 0.8621, 0.3125, 0.2926], ["Y", 0.4366, 0.9659, 0.0166], ["Be", 0.0655, 0.5537, 0.8839], ["O", 0.1508, 0.5727, 0.3626], ["Be", 0.9782, 0.4164, 0.303], ["Be", 0.2791, 0.5951, 0.0572], ["Be", 0.5942, 0.9901, 0.5823], ["O", 0.4973, 0.4108, 0.9016], ["O", 0.3015, 0.3969, 0.4269], ["Y", 0.8417, 0.8695, 0.0919], ["O", 0.2243, 0.1621, 0.4272], ["Be", 0.7025, 0.5497, 0.1389], ["O", 0.2577, 0.8979, 0.388], ["O", 0.04, 0.7833, 0.4096], ["O", 0.2433, 0.9465, 0.0521], ["O", 0.4538, 0.9635, 0.6234], ["O", 0.128, 0.5601, 0.7273], ["O", 0.4645, 0.6025, 0.7648], ["O", 0.9404, 0.6192, 0.9039], ["O", 0.4328, 0.1394, 0.8001], ["Be", 0.7513, 0.2271, 0.2655], ["O", 0.0254, 0.4127, 0.1713], ["O", 0.4878, 0.4597, 0.5431], ["O", 0.0932, 0.9927, 0.505], ["Be", 0.8637, 0.1137, 0.0625], ["Be", 0.0186, 0.7643, 0.5601], ["Y", 0.1678, 0.3673, 0.0394], ["O", 0.2804, 0.7477, 0.78], ["Be", 0.3531, 0.2064, 0.8941], ["O", 0.222, 0.2449, 0.8757], ["O", 0.4404, 0.2232, 0.4782], ["O", 0.2752, 0.6774, 0.1814], ["O", 0.9907, 0.1671, 0.8288], ["Y", 0.5018, 0.3034, 0.1443], ["Be", 0.7802, 0.5496, 0.3649], ["Be", 0.1751, 0.4432, 0.3996], ["O", 0.6187, 0.2423, 0.3048], ["Be", 0.1233, 0.2469, 0.4708], ["O", 0.6516, 0.2547, 0.021], ["Be", 0.6338, 0.7701, 0.506], ["Be", 0.9327, 0.2814, 0.8991], ["Be", 0.6913, 0.9465, 0.9051], ["O", 0.1511, 0.5693, 0.9973], ["O", 0.7466, 0.8206, 0.9117], ["O", 0.6617, 0.6017, 0.8788], ["Be", 0.0583, 0.0881, 0.1707], ["Be", 0.7129, 0.7504, 0.3345], ["Y", 0.1698, 0.8481, 0.1976], ["O", 0.5595, 0.9394, 0.8519], ["Be", 0.4558, 0.5018, 0.0076], ["O", 0.3231, 0.6093, 0.5779], ["O", 0.9245, 0.8659, 0.6033], ["Y", 0.8211, 0.5099, 0.7909], ["Y", 0.3903, 0.7859, 0.4954], ["O", 0.3066, 0.3098, 0.6479], ["Be", 0.1475, 0.863, 0.4735], ["Y", 0.3174, 0.1179, 0.6152], ["O", 0.0676, 0.2211, 0.59], ["O", 0.5631, 0.5119, 0.112], ["Y", 0.1316, 0.0707, 0.9359], ["Be", 0.3757, 0.5203, 0.465], ["O", 0.0638, 0.3581, 0.4079], ["O", 0.1501, 0.1781, 0.12], ["Be", 0.5795, 0.214, 0.4383], ["Be", 0.5582, 0.5081, 0.8181], ["Y", 0.6119, 0.7519, 0.7558], ["O", 0.7709, 0.871, 0.2761], ["O", 0.774, 0.7321, 0.4631], ["O", 0.5416, 0.6929, 0.5783], ["Y", 0.8749, 0.3184, 0.5041], ["O", 0.3661, 0.1751, 0.0253]]}, "run_times": ["r²SCAN and HSE06 on the channel's crystal in our DFT code (4 atoms): 11 s on 16 vCPUs (Intel Xeon).", "melt, quench and vibrations of the glass with PET-MAD, 6 runs (129 atoms): 2,192 to 3,341 s each on 4 vCPUs (AMD EPYC).", "r²SCAN relaxation of the glass in our DFT code, 6 runs (129 atoms): 73 to 225 s each on 16 vCPUs (AMD EPYC, Intel Xeon).", "levels of the glass in our DFT code, once with HSE06 and twice with dielectric-dependent PBE0, 6 runs (129 atoms): 179 to 435 s each on 16 vCPUs (AMD EPYC, Intel Xeon).", "melt and quench of the insulator on the channel with PET-MAD, 10 runs (306 atoms): 1,515 to 4,765 s each on 16 vCPUs (AMD EPYC).", "r²SCAN relaxation of the stack in our DFT code, 10 runs (396 atoms): 305 to 445 s each on 16 vCPUs (AMD EPYC)."]}